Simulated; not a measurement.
{"formula": "Pd2Au5Zn5", "space_group": "C2/m", "property": "optical response and colour of a metal", "method": {"name": "r²SCAN", "program": "dft", "known_error": "In our tests on 21 metals, its reflectance near 633 nm missed the measured one by 4 percentage points in the median, but by 19 to 28 in copper, TiN and AuAl₂, and in an earlier test by 38 in VN."}, "notes": ["The spectrum is that of independent particles, without local fields or spin–orbit coupling. The free electrons' damping isn't calculated, but taken as 0.1 eV. The transitions between bands are smeared by 0.1 eV, and their lifetimes, which would smooth peaks and dips, are left out.", "A reflectance is a flat surface's at normal incidence, and the colour is that of its mirror reflection in daylight. They and ε are means over polarisations. The film is free-standing and has that mean ε, and the sunlight is AM1.5G. The sphere is far smaller than the wavelength, and a value for a range is a mean over photon energy.", "r²SCAN puts the filled d bands of Au too high, so any transitions from them begin too low, in a true metal by some tenths of an eV.", "The lowest plasmon is taken as the first energy at which ε₁ rises through zero with an ε₂ under 2, or under 5 if that zero is sharp."], "structure": {"cell": {"a": 12.52, "b": 3.884, "c": 8.945, "beta": 120.27}, "sites": [["Pd", "4i", 0.3326, 0, 0.9869], ["Au", "2a", 0, 0, 0], ["Au", "4i", 0.0694, 0, 0.7417], ["Au", "4i", 0.1826, 0, 0.5356], ["Zn", "2d", 0, 0.5, 0.5], ["Zn", "4i", 0.2573, 0, 0.2258], ["Zn", "4i", 0.421, 0, 0.7564]], "relaxed_in": "r²SCAN", "starting_structure": "a calculated one from the Alexandria database"}, "values": {"unscreened_plasma_energy_of_free_electrons_eV": 6.41, "least_unscreened_plasma_energy_over_polarisations_eV": 6.12, "polarisation_of_plasmon_and_onset": "none, as they are those of the mean ε", "lowest_plasmon_eV": null, "interband_onset_eV": null, "reflectance_percent": {"450 nm": 51, "550 nm": 60, "633 nm": 76, "650 nm": 79}, "permittivity_at_633_nm": {"ε1": -12, "ε2": 7.6}, "interband_ε2": {"0.5 eV": 121, "0.75 eV": 61, "1 eV": 38, "1.25 eV": 19, "1.5 eV": 12, "2 eV": 7.1, "3 eV": 9.3, "5 eV": 5.4}, "plasmonic_quality_−ε1/ε2_at_633_nm": 1.6, "colour_CIELAB": {"L*": 83, "a*": 7, "b*": 11, "C*": 13}, "sunlight_absorbed_by_an_opaque_piece_percent": 25, "daylight_through_a_10_nm_film_percent": 40, "width_of_hyperbolic_range_eV": 0.0, "absorption_of_a_small_sphere_in_water_um2_per_um3": {"400 to 700 nm": 24, "700 to 1350 nm": 2.2}, "mean_interband_ε2_from_800_to_2500_nm": 43}, "ground_state": {"method": "r²SCAN", "program": "dft", "energy_above_hull_meV_per_atom": 43, "magnetic_order": "none"}, "notes_on_the_results": {"notes": ["The free electrons' plasma energy is 6.41 eV (6.8 at 16° from c, 6.3 along b and 6.1 at 14° from a). The mean ε₁ first rises through zero at 8.10 eV, but with an ε₂ of 3.2 that is too damped to count as a plasmon. With such a loss a zero counts only if its width is under a fifth of its energy, and this one's width is more than that energy. The mean ε has no plasmon up to 24 eV.", "Up to 8 eV, the mean ε₂ of the transitions between bands has a local peak of 9.6 at 2.8 eV. It is already over 1 at 0.3 eV, the lowest energy that is looked at, so no onset is given.", "At 633 nm, depending on the polarisation, the reflectance runs from 73 to 82%, a contrast of 9 points.", "The absorption of a small sphere of it in water has no strong, clear peak between 0.5 and 5 eV, but rises to 85 μm² per μm³ by 5 eV. The sphere's plasmon needs ε₁ near −3.5 and a small ε₂.", "From 7.62 eV to 8 eV, the highest that is looked at, ε₁ is negative for one polarisation and positive for another. But to count as hyperbolic it has to be larger in size than ε₂ in both, and no such range is 0.05 eV wide. Within that stretch it comes nearest at 7.99 eV, where ε is −0.20 + 3.3i at 17° from a and 0.12 + 3.2i at 47° from c."]}, "run_times": {"this_property": ["r²SCAN single point with independent-particle optics (12 atoms, 300 k-points, 165 bands, k·p interpolation between the k-points): 65 s on 16 vCPUs (AMD EPYC)."]}}